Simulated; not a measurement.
{"formula": "YBi3V4O16", "space_group": "C222", "property": "effective masses", "method": {"name": "r²SCAN without spin–orbit coupling or phonons, as the bare bands' conductivity masses, averaged over each edge's carriers at 300 K", "program": "The DFT code and BoltzTraP2 26.3.1", "known_error": "Without spin–orbit coupling, masses in compounds of Tl, Pb, Bi, Po or At can be far off, and in our tests on two lead chalcogenides were about four times the measured ones or more."}, "notes": ["A carrier's mass is the harmonic mean over directions.", "The distance to the next band is the least at one k-point, among the states within 0.1 eV of the edge.", "Spin–orbit coupling on its heavy atoms can change the masses markedly.", "Values are capped at 50 mₑ. A heavier mass is only rough, and the interpolation's noise can make it far too light.", "The calculated cell is nearly 2 copies of a smaller one. That folds the bands, so the next band can be the same one, brought from another wavevector.", "The remaining notes are on the crystal's structure and ground state.", "With spin–orbit coupling a gap in r²SCAN is usually too narrow, so it needn't be nearer the real one than the gap without."], "values": {"electron_mass_mₑ": 2.2, "electron_masses_by_direction_mₑ": {"along a": 0.83, "along b": 6.9, "along c": "over 50"}, "electron_density_of_states_mass_mₑ": 8.3, "effective_density_of_conduction_states_at_300_K_per_cm3": 6e+20, "distance_to_the_next_conduction_band_eV": 0.06, "hole_mass_mₑ": 1.7, "hole_masses_by_direction_mₑ": {"along a": 0.75, "along b": 4.3, "along c": 6.4}, "hole_density_of_states_mass_mₑ": 3.5, "effective_density_of_valence_states_at_300_K_per_cm3": 1.6e+20, "distance_to_the_next_valence_band_eV": 0.05}, "structure": {"cell": {"a": 6.401, "b": 10.256, "c": 10.285}, "sites": [["Y", "2a", 0, 0, 0], ["Bi", "2c", 0.5, 0, 0.5], ["Bi", "4k", 0.25, 0.25, 0.2472], ["V", "2b", 0, 0.5, 0], ["V", "2d", 0, 0, 0.5], ["V", "4k", 0.25, 0.25, 0.7556], ["O", "8l", 0.0811, 0.1574, 0.8463], ["O", "8l", 0.0814, 0.3408, 0.6635], ["O", "8l", 0.17, 0.0911, 0.4093], ["O", "8l", 0.174, 0.4106, 0.0893]], "relaxed_in": "r²SCAN", "starting_structure": "a guess, made by putting other elements into another crystal's structure, and relaxing or resizing it with learned potentials"}, "ground_state": {"method": "r²SCAN", "program": "dft", "energy_above_hull_meV_per_atom": 3, "magnetic_order": "none"}, "notes_on_the_results": {"notes": ["Electrons: 0.83 mₑ along a, 6.88 along b and 65 along c, with a harmonic mean of 2.19. Their density-of-states mass, with all bands and valleys, is 8.29 mₑ. At the edge's own wavevector, the next band lies 0.27 eV higher. Among the states within 0.1 eV of the edge, that vertical distance falls to about 0.06 eV.", "The remaining notes are on the crystal's structure and ground state.", "Without spin–orbit coupling, a wide gap in r²SCAN of an oxide of Bi is typically within about 10% of the measured edge of absorption."]}, "run_times": {"this_property": ["r²SCAN single point with band energies, 5 runs (24 atoms, 32 k-points): from 24 s (bands at 32 k-points) to 71 s (bands at 320 k-points) on 16 vCPUs (AMD EPYC), summing to 4.4 min.", "r²SCAN single point with band energies (24 atoms, 32 k-points, bands at 2 k-points): 19 s on 4 vCPUs (AMD EPYC).", "BoltzTraP2, band interpolation and Boltzmann transport (24 atoms, 6 bands, 461 irreducible k-points): 5 s on 4 vCPUs (AMD EPYC).", "Together these used 73 vCPU-minutes."]}}